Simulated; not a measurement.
{"formula": "Cu7ZnAl4", "space_group": "P-1", "property": "plasma frequency and Fermi velocity", "method": {"name": "r²SCAN", "program": "The DFT code and BoltzTraP2 26.3.1", "known_error": "In our tests on 28 metals, its plasma frequencies missed the measured ones by 13% in the median and were mostly too high, most of all in the magnets Fe and FeSn, at 1.7 and 2.6 times the measured."}, "notes": ["BoltzTraP2 interpolated the bands from 5802 irreducible k-points. The sums over the Fermi surface are at 300 K, without spin–orbit coupling. The plasma frequency is Drude's, unscreened. All electrons are taken to have one mean free path λ, which isn't calculated. Correlations that make electrons heavier are left out."], "values": {"plasma_frequency_eV": 6.84, "rms_fermi_velocity_1e5_m_per_s": 11.0, "resistivity_times_mean_free_path_1e-16_ohm_m2": 12.1, "lowest_plasma_frequency_eV": 6.32, "highest_plasma_frequency_eV": 7.62, "resistivity_times_mean_free_path_along_best_axis_1e-16_ohm_m2": 10.1, "resistivity_times_mean_free_path_along_worst_axis_1e-16_ohm_m2": 13.8}, "structure": {"cell": {"a": 5.076, "b": 5.305, "c": 6.111, "alpha": 75.65, "beta": 81.79, "gamma": 72.32}, "sites": [["Cu", "1a", 0, 0, 0], ["Cu", "2i", 0.1762, 0.3262, 0.6653], ["Cu", "2i", 0.252, 0.505, 0.9854], ["Cu", "2i", 0.4028, 0.8394, 0.6529], ["Zn", "1d", 0.5, 0, 0], ["Al", "2i", 0.0886, 0.1892, 0.324], ["Al", "2i", 0.3292, 0.6473, 0.3238]], "relaxed_in": "r²SCAN", "starting_structure": "a calculated one from the Alexandria database"}, "ground_state": {"method": "r²SCAN", "program": "dft", "energy_above_hull_meV_per_atom": 48, "magnetic_order": "none"}, "notes_on_the_results": {"notes": ["The plasma frequency is 7.62 eV at 5° from [110], 6.52 at 8° from [1−1−1] and 6.32 at 7° from [1−11], with a root mean square of 6.84. On their own k-mesh, these sums have 0.19 states per eV and atom at the Fermi level.", "The resistivity times λ is 10.1 × 10⁻¹⁶ Ω m² at 7° from [110], 13.0 at 9° from [1−1−1] and 13.8 at 5° from [1−11], with a harmonic mean of 12.1."]}, "run_times": {"this_property": ["r²SCAN single point with band energies, 15 runs (12 atoms, 320 k-points): from 17 s (bands at 320 k-points) to 47 s (bands at 829 k-points) on 16 vCPUs, summing to 6.3 min.", "BoltzTraP2, band interpolation and Boltzmann transport, 3 runs (12 atoms): from 10 s (5 bands, 272 irreducible k-points) to 25 s (6 bands, 1,951 irreducible k-points) on 4 vCPUs (AMD EPYC), summing to 46 s.", "BoltzTraP2, band interpolation and Boltzmann transport (12 atoms, 6 bands, 5,802 irreducible k-points): 67 s on 32 vCPUs (AMD EPYC).", "Together these used 2.3 vCPU-hours."]}}